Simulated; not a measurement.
{"material": "amorphous SiO₂/largely crystalline HfO₂ with an oxide layer of 50% Lu and 50% Tl", "family": "dipole layers between amorphous silica and largely crystalline hafnia", "design": {"dopant": "Tl", "codopant": "Lu", "share": 50}, "added_cations_1e14_per_cm2": {"Lu": 3.63, "Tl": 3.63}, "method": "Learned potentials made this structure. NEP89 quenched the two films, and PET-MAD relaxed them, and then, with every mass set to 25 u, melted the middle of the stack at 5000 K, held it at 3200 K for 4.5 ps, cooled it to 1400 K in 9 ps and then to 100 K, and relaxed it. r²SCAN at 500 eV (PAW, Γ point, dipole correction) then relaxed it for up to 12 steps, towards 0.12 eV/Å. Atoms tagged 0 stayed where the potentials put them, and those tagged 2 moved as one body. The undoped stacks' and crystalline oxides' values were calculated beforehand in the DFT code, with the same PAW files. A threshold shift is the vacuum step of a blank, which is the same stack with a layer of HfO₂, less this stack's.", "check_against_measurements": "This method missed its check: for six elements, differences between mean shifts were 0.32 V off, where 0.25 was allowed and predicting no change gives 0.44. That supports a large change's direction, and not its size. The other quantities are unchecked. No measured shift was compared for Lu. No measured shift was compared for Tl.", "limits": "There is no silicon channel, gate metal or fixed charge, and the layer was put at the interface by hand. The potentials have no explicit long-range electrostatics. PET-MAD's energies favour large dipoles more than r²SCAN's do, so it probably exaggerates differences between layers. The slab's free faces can set its gap. The melt's height is fixed by an assumed volume for each oxide, which the added thickness mostly repeats.", "note": "This is one small glass. Its step scatters from glass to glass by 0.6 to 1.2 V, depending on the layer, so only the mean of many is a prediction. A state's shares are as the DFT code divides it among the atoms, and another division would give other shares.", "zero_of_the_shifts": "The blank only adds HfO₂ to HfO₂, which should shift nothing, yet its vacuum step lies 0.26 ± 0.05 V from that of the stack with no layer, for an unknown cause. So the zero of these shifts is unsure by about that much, and those from the blank were mostly more negative than the measured ones.", "threshold_shift_of_all_cells_V": {"mean": -0.734, "standard_error": 0.084, "cells": 125, "mean_from_the_stack_with_no_layer": -0.454}, "r2SCAN": {"vacuum_step_hafnia_less_silica_eV": 1.053, "slab_gap_eV": 2.877, "highest_filled_state_shares": {"O": 0.94, "Si": 0.01, "Hf": 0.04, "Tl": 0.01, "Lu": 0.01}, "lowest_empty_state_shares": {"O": 0.41, "Si": 0.06, "Hf": 0.0, "Tl": 0.53, "Lu": 0.0}, "threshold_shift_V": -2.553, "largest_force_left_eV_per_angstrom": 0.239, "dopants": {"Lu": {"effective_coordination_number": 4.82, "oxygen_bond_angstrom": 2.176, "share_of_its_oxygens_on_Si": 0.47, "share_of_its_oxygens_on_Hf": 0.58}, "Tl": {"effective_coordination_number": 4.08, "oxygen_bond_angstrom": 2.644, "share_of_its_oxygens_on_Si": 0.89, "share_of_its_oxygens_on_Hf": 0.22}}, "Si_O_Si_bridges": 40, "oxygens_on_one_Si": 18, "O_O_bonds": 0}, "structure_from_the_learned_potentials": {"cell_angstrom": [10.5, 10.5, 29.0], "elements": "O Si O O O O Si O O O Si O O O Si O O Si O Si O Si O O O Si O Si Si O Si Si O O O O Si O O O O O Si O O O O O Si Si Si Si O O O O O O O O Si O O Si Si Si O O Si O Si O O Hf O Hf Hf Hf Hf O Hf O Hf Hf O O Hf O Hf O Hf O Hf O O Hf O O O Hf O Hf O O O O O O O O O O Hf O O O O O O O O O O O Hf Hf Hf O Hf O O Hf O O O O Hf O Hf O Hf O O O Tl O O Tl O O Lu Tl O O Lu O O Lu Tl Lu", "tags": "0101000010011010010001010111010000100011110111101101010110111110100100111122112212211212121122221111122122211221212221111222122111121211122221211111111111111111", "positions_angstrom": [[2.121, 7.28, 5.219], [6.642, 8.496, 9.958], [10.264, 1.556, 7.954], [10.414, 2.226, 13.863], [2.691, 8.242, 7.708], [8.355, 8.876, 6.773], [4.831, 10.38, 6.102], [0.05, 10.174, 5.993], [5.164, 2.968, 12.675], [6.27, 8.581, 8.341], [0.687, 0.964, 6.73], [0.578, 7.155, 12.178], [1.153, 2.813, 10.073], [10.127, 7.461, 5.59], [1.644, 7.866, 11.244], [0.096, 8.623, 8.006], [5.405, 4.219, 6.368], [6.181, 5.475, 10.028], [1.073, 3.748, 7.558], [0.381, 2.865, 8.713], [3.674, 9.359, 5.524], [8.587, 3.437, 10.309], [3.021, 3.514, 5.695], [7.754, 9.639, 10.423], [0.8, 4.905, 5.235], [4.382, 4.39, 12.506], [4.438, 5.263, 13.864], [0.226, 0.724, 13.264], [0.868, 6.426, 5.802], [5.158, 5.236, 11.257], [1.425, 3.586, 5.983], [3.498, 0.993, 8.325], [4.831, 1.484, 5.628], [4.603, 10.494, 7.695], [8.365, 1.759, 10.248], [6.742, 6.724, 6.611], [9.913, 8.779, 6.543], [4.023, 2.496, 7.927], [3.183, 0.8, 9.904], [9.001, 9.393, 17.786], [9.487, 0.275, 12.243], [7.166, 4.187, 9.974], [6.857, 8.356, 6.855], [0.374, 5.131, 13.887], [9.911, 6.743, 19.004], [9.423, 3.65, 8.919], [7.011, 6.893, 10.174], [1.055, 6.288, 7.421], [2.504, 3.576, 19.783], [4.366, 8.621, 12.139], [1.317, 7.613, 8.311], [8.153, 0.501, 11.325], [0.813, 2.128, 5.58], [6.914, 1.014, 12.187], [2.126, 0.716, 7.472], [3.652, 10.104, 12.228], [9.68, 7.55, 14.304], [6.137, 9.443, 5.859], [7.406, 2.965, 14.026], [1.394, 7.132, 9.812], [2.479, 0.204, 11.287], [9.333, 3.924, 11.599], [2.853, 4.143, 12.072], [5.452, 5.758, 6.982], [6.296, 1.992, 13.363], [3.242, 7.932, 6.19], [4.287, 6.706, 6.375], [5.334, 8.765, 10.833], [4.372, 2.923, 6.384], [5.309, 5.519, 8.588], [0.497, 6.754, 13.789], [3.171, 7.586, 11.677], [4.361, 1.085, 16.58], [0.921, 5.914, 17.854], [2.565, 3.458, 21.76], [4.316, 4.872, 22.246], [5.82, 3.483, 19.673], [10.029, 3.264, 19.61], [4.315, 10.119, 22.26], [6.07, 5.984, 21.966], [3.868, 6.869, 15.01], [9.564, 3.454, 21.764], [0.815, 4.869, 22.246], [2.623, 8.713, 19.617], [2.568, 4.316, 18.217], [2.565, 0.732, 21.964], [9.43, 8.564, 19.607], [4.314, 8.745, 23.731], [8.89, 8.077, 16.067], [7.811, 3.496, 23.719], [6.089, 8.712, 19.633], [5.019, 8.063, 13.474], [9.566, 2.203, 23.348], [2.565, 8.706, 21.776], [4.312, 3.5, 23.717], [0.816, 10.118, 22.26], [6.229, 1.736, 18.821], [7.794, 9.91, 20.119], [0.755, 9.407, 20.064], [7.895, 0.667, 18.1], [2.217, 6.921, 18.949], [7.817, 4.87, 22.25], [0.815, 6.304, 23.777], [5.878, 4.786, 18.205], [4.316, 1.061, 23.776], [6.062, 3.46, 21.762], [6.063, 8.707, 21.776], [2.65, 6.063, 16.508], [7.816, 4.278, 20.058], [0.816, 1.06, 23.778], [0.818, 3.498, 23.717], [0.671, 10.253, 14.445], [2.566, 7.451, 23.355], [3.852, 2.438, 19.509], [7.821, 6.304, 23.78], [9.565, 0.727, 21.968], [6.068, 0.732, 21.966], [9.914, 4.328, 17.826], [5.639, 0.906, 14.338], [8.206, 6.312, 16.378], [7.526, 7.406, 19.455], [9.567, 5.982, 21.962], [9.564, 8.703, 21.775], [4.315, 6.305, 23.775], [4.29, 0.758, 18.48], [7.814, 10.117, 22.262], [6.066, 2.208, 23.347], [1.316, 2.39, 19.571], [4.078, 5.904, 18.101], [7.239, 9.1, 15.555], [5.099, 6.65, 16.501], [2.566, 2.208, 23.346], [2.701, 9.903, 18.018], [2.564, 5.984, 21.961], [4.327, 9.953, 20.156], [1.873, 7.432, 14.399], [5.457, 10.006, 15.697], [7.816, 1.058, 23.781], [9.567, 7.45, 23.355], [0.816, 8.745, 23.731], [6.067, 7.453, 23.357], [0.407, 7.658, 16.765], [7.811, 8.744, 23.733], [3.792, 8.911, 15.588], [7.205, 6.184, 13.828], [4.554, 7.515, 19.264], [1.514, 1.161, 12.221], [2.933, 3.019, 15.811], [9.136, 1.607, 19.212], [4.086, 4.713, 20.155], [0.791, 3.608, 12.338], [2.841, 4.744, 9.598], [1.081, 4.708, 20.163], [1.492, 9.455, 10.902], [9.015, 3.1, 15.258], [5.939, 9.879, 17.901], [8.332, 1.662, 16.488], [1.719, 9.112, 15.931], [7.684, 1.715, 7.763], [7.987, 5.653, 18.375]]}, "structure_after_r2SCAN": {"cell_angstrom": [10.5, 10.5, 29.0], "elements": "O Si O O O O Si O O O Si O O O Si O O Si O Si O Si O O O Si O Si Si O Si Si O O O O Si O O O O O Si O O O O O Si Si Si Si O O O O O O O O Si O O Si Si Si O O Si O Si O O Hf O Hf Hf Hf Hf O Hf O Hf Hf O O Hf O Hf O Hf O Hf O O Hf O O O Hf O Hf O O O O O O O O O O Hf O O O O O O O O O O O Hf Hf Hf O Hf O O Hf O O O O Hf O Hf O Hf O O O Tl O O Tl O O Lu Tl O O Lu O O Lu Tl Lu", "tags": "0101000010011010010001010111010000100011110111101101010110111110100100111122112212211212121122221111122122211221212221111222122111121211122221211111111111111111", "positions_angstrom": [[2.121, 7.28, 5.219], [6.611, 8.477, 9.958], [10.264, 1.556, 7.954], [10.354, 2.109, 13.87], [2.691, 8.242, 7.708], [8.355, 8.876, 6.773], [4.831, 10.38, 6.102], [0.05, 10.174, 5.993], [5.153, 2.888, 12.588], [6.27, 8.581, 8.341], [0.687, 0.964, 6.73], [0.519, 7.171, 12.026], [1.148, 2.794, 10.069], [10.127, 7.461, 5.59], [1.679, 7.888, 11.225], [0.096, 8.623, 8.006], [5.405, 4.219, 6.368], [6.177, 5.454, 10.009], [1.073, 3.748, 7.558], [0.381, 2.865, 8.713], [3.674, 9.359, 5.524], [8.559, 3.39, 10.269], [3.021, 3.514, 5.695], [7.735, 9.609, 10.377], [0.8, 4.905, 5.235], [4.377, 4.312, 12.431], [4.529, 5.24, 13.721], [0.168, 0.644, 13.211], [0.868, 6.426, 5.802], [5.101, 5.154, 11.161], [1.425, 3.586, 5.983], [3.498, 0.993, 8.325], [4.831, 1.484, 5.628], [4.603, 10.494, 7.695], [8.302, 1.717, 10.183], [6.742, 6.724, 6.611], [9.913, 8.779, 6.543], [4.023, 2.496, 7.927], [3.172, 0.84, 9.888], [8.795, 8.922, 17.531], [9.468, 0.231, 12.144], [7.167, 4.178, 9.924], [6.857, 8.356, 6.855], [0.282, 5.073, 13.674], [9.494, 6.173, 18.626], [9.424, 3.638, 8.907], [6.975, 6.88, 10.175], [1.055, 6.288, 7.421], [2.075, 3.011, 19.429], [4.369, 8.744, 12.134], [1.317, 7.613, 8.311], [8.117, 0.462, 11.282], [0.813, 2.128, 5.58], [6.888, 0.951, 12.157], [2.126, 0.716, 7.472], [3.636, 10.21, 12.185], [9.518, 7.452, 14.054], [6.137, 9.443, 5.859], [7.325, 2.865, 14.054], [1.522, 7.131, 9.789], [2.443, 0.241, 11.249], [9.28, 3.805, 11.59], [2.837, 4.071, 12.022], [5.452, 5.758, 6.982], [6.24, 1.899, 13.349], [3.242, 7.932, 6.19], [4.287, 6.706, 6.375], [5.281, 8.785, 10.779], [4.372, 2.923, 6.384], [5.309, 5.519, 8.588], [0.377, 6.681, 13.607], [3.179, 7.663, 11.774], [3.877, 0.563, 16.212], [0.571, 5.412, 17.556], [2.191, 2.943, 21.412], [3.941, 4.357, 21.898], [5.461, 2.936, 19.333], [9.587, 2.756, 19.283], [3.941, 9.604, 21.911], [5.695, 5.469, 21.617], [3.654, 6.54, 15.025], [9.19, 2.939, 21.416], [0.441, 4.355, 21.898], [2.26, 8.199, 19.337], [2.168, 3.806, 17.9], [2.191, 0.217, 21.615], [9.066, 8.001, 19.304], [3.94, 8.23, 23.383], [8.657, 7.656, 15.835], [7.437, 2.982, 23.37], [5.689, 8.203, 19.28], [5.104, 8.398, 13.487], [9.192, 1.688, 23.0], [2.19, 8.191, 21.428], [3.938, 2.985, 23.368], [0.442, 9.603, 21.911], [5.858, 1.228, 18.433], [7.421, 9.359, 19.765], [0.376, 8.862, 19.745], [7.544, 0.096, 17.78], [1.827, 6.407, 18.669], [7.443, 4.355, 21.901], [0.441, 5.789, 23.428], [5.485, 4.188, 17.826], [3.942, 0.546, 23.428], [5.688, 2.945, 21.414], [5.689, 8.192, 21.428], [2.41, 5.586, 16.253], [7.452, 3.799, 19.668], [0.442, 0.545, 23.43], [0.444, 2.984, 23.368], [0.617, 10.082, 14.283], [2.191, 6.936, 23.007], [3.454, 1.92, 19.154], [7.447, 5.789, 23.431], [9.191, 0.212, 21.62], [5.693, 0.217, 21.617], [9.51, 3.749, 17.388], [5.532, 0.825, 14.293], [7.988, 5.835, 15.951], [7.12, 6.904, 19.001], [9.192, 5.467, 21.613], [9.189, 8.188, 21.426], [3.941, 5.79, 23.427], [3.935, 0.257, 18.121], [7.44, 9.602, 21.913], [5.692, 1.693, 22.998], [0.873, 1.859, 19.242], [3.716, 5.383, 17.943], [7.084, 8.836, 15.421], [4.852, 6.318, 16.529], [2.192, 1.694, 22.997], [2.304, 9.439, 17.779], [2.19, 5.469, 21.612], [3.961, 9.473, 19.809], [1.746, 7.26, 14.258], [5.257, 9.595, 15.276], [7.442, 0.544, 23.433], [9.193, 6.935, 23.007], [0.441, 8.23, 23.383], [5.693, 6.938, 23.009], [0.156, 7.203, 16.494], [7.436, 8.229, 23.384], [3.561, 8.504, 15.53], [7.461, 5.531, 13.418], [4.13, 6.984, 19.154], [1.448, 1.154, 12.182], [3.096, 2.571, 15.314], [8.674, 1.114, 18.952], [3.766, 4.2, 19.812], [0.754, 3.495, 12.34], [2.841, 4.735, 9.611], [0.668, 4.192, 19.798], [1.512, 9.466, 10.828], [8.908, 2.745, 15.414], [5.569, 9.388, 17.57], [8.128, 1.097, 16.217], [1.484, 8.833, 15.811], [7.657, 1.569, 7.782], [7.517, 5.16, 17.935]]}, "run_times": ["melt and quench of 2 cells with the learned potential PET-MAD, 64 runs (160 atoms): 1,968 to 5,215 s each on 4 vCPUs (AMD EPYC, Intel Xeon).", "r²SCAN relaxation, 125 runs (160 atoms): 128 to 1,288 s each on 16 vCPUs (AMD EPYC, Intel Xeon).", "HSE06 single point, 4 runs (160 atoms): 514 to 918 s each on 16 vCPUs (AMD EPYC, Intel Xeon)."]}